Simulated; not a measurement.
{"formula": "OsTe2", "space_group": "Pa-3", "property": "relaxed structure and ground state", "method": {"name": "AM05", "program": "VASP 6.6.1", "in_general": "The crystal is relaxed with density functional theory in VASP, a plane-wave PAW code, using AM05, a GGA functional, with spin. DFT starts from a learned potential's guess (PET-MAD or PET-OMat) where that lies near the starting structure, and from the starting structure too where the guess goes far. A few collinear magnetic orders are tried wherever a moment survives, and the relaxation keeps the starting symmetry unless such an order lowers it. All this is at 0 K, for perfectly ordered crystals, without zero-point energy, spin–orbit coupling, a Hubbard U or long-range dispersion forces. VASP gives the energies, forces and stresses, and our own optimiser moves the atoms and the cell, with the stress corrected for the finite cutoff."}, "structure": {"cell": {"a": 6.381}, "sites": [["Os", "4a", 0, 0, 0], ["Te", "8c", 0.3717, 0.3717, 0.3717]], "relaxed_in": "AM05", "starting_structure": "a measured one from the Crystallography Open Database", "before_relaxation": {"space_group": "Pa-3", "cell": {"a": 6.397}, "sites": [["Os", "4a", 0, 0, 0], ["Te", "8c", 0.3729, 0.3729, 0.3729]]}}, "values": {"volume_Å3_per_atom": 21.65, "density_g_per_cm3": 11.39, "formation_energy_eV_per_atom": -0.082, "band_gap_eV": 0.0, "magnetic_order": "none"}, "measured": ["Measured at an unlisted temperature: a = 6.397 Å (Stingl et al., Zeitschrift für Kristallographie 202, 163, 1992; COD 8104490). The relaxed volume is 0.8% smaller. In the measured cell, the relaxed fractional coordinates put every atom within 0.02 Å of its measured place."], "notes_on_the_results": {"notes": ["Relaxed OsTe₂: space group Pa-3, 12 atoms in the primitive cell, 21.65 Å³ per atom, 11.39 g/cm³", "Neighbours: Os has 6 Te at 2.64 Å [OsTe₆ octahedron, angles 84 to 96°]. Te has 3 Os at 2.64 Å and 1 Te at 2.84 Å.", "Formation energy: −0.082 eV per atom, from hcp Os (space group P6_3/mmc) and trigonal Te (space group P3_121).", "Magnetism: no moments. No lower state came from starting with parallel spins.", "Band gap (AM05): none, as the valence and conduction bands overlap, by at least 0.21 eV. The density of states at the Fermi level, averaged over about 0.1 eV, is 0.06 per eV per atom."]}, "run_times": {"this_calculation": ["VASP, AM05 single point, 4 runs (12 atoms): from 20 s (3×3×3 k-mesh, spin-polarised, light settings) to 58 s (250 k-points) on 16 vCPUs, summing to 2.6 min.", "The learned potential PET-OMat, finite-difference Hessian to precondition DFT's relaxation (12 atoms): 7 s on 4 vCPUs (Intel Xeon).", "VASP, AM05 relaxation (12 atoms, 5×5×5 k-mesh, 4 steps): 94 s on 16 vCPUs (Intel Xeon).", "VASP, AM05 single point with band energies (12 atoms, 250 k-points, bands at 135 k-points): 2.4 min on 16 vCPUs (AMD EPYC).", "Together these used 1.8 vCPU-hours."]}}